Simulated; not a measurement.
{"subject": "GaN with Se on 2.08% of the N sites (9.2×10²⁰ cm⁻³)", "series": ["Dopants on 2.08% of the N sites of GaN (9.2×10²⁰ cm⁻³)", "Se on N in GaN"], "host": {"name": "GaN", "space_group": "P6_3mc", "conventional_vectors_ang": {"a": [1.592, 2.757, 0.0], "b": [1.592, -2.757, 0.0], "c": [0.0, 0.0, -5.184]}, "about": "Its lattice was relaxed beforehand in our DFT code, with r²SCAN.", "conduction_edge_at": "Γ", "valence_edge_at": "Γ"}, "cell": {"about": "One neutral dopant in a periodic cell with the undoped lattice, so the dopants form an ordered array, all of them substitutional, with no pairs, clusters or compensating defects. It doesn't show whether so much can be dissolved, or how much of it would be active in a real sample. In particular, one neutral dopant can't form a negative DX centre by taking another's electron.", "formula": "Ga48N47Se", "nearest_dopants_apart_ang": 10.4, "vectors_ang": [[0.0, 0.0, 10.369], [0.0, 11.029, 0.0], [-9.552, 5.515, 0.0]]}, "structure": {"method": "r²SCAN in VASP 6.6.1 (our patched build), on a k-mesh of 3×3×3, through Γ, with our own optimiser. PBEsol first relaxed 6 starts with no symmetry in a cell of 72 atoms: the dopant on its site, with its neighbours moved out or in, with a bond broken in either of two ways, and shaken. r²SCAN then relaxed the lowest few there, each with the symmetry that it nearly had, and the best once more with no symmetry and a bond stretched. The lowest, and up to three others that might be lower at this concentration, were then relaxed in this cell. A form with less symmetry is taken only if it's lower by about 0.03 eV. In r²SCAN, a dopant whose valence differs from the replaced atom's began with a moment, and unless one is given lost it, or was lower without it. A hybrid's own relaxation, which wasn't run, might trap a carrier that this leaves free.", "site": "N site, beside 4 Ga", "point_group": "3m", "keeps_the_site's_symmetry": true, "dopant's_move_ang": 0.03, "bonds_ang": ["Ga 2.318", "Ga 2.318", "Ga 2.318", "Ga 2.335"], "the_replaced_atom's_bonds_ang": ["Ga 1.946", "Ga 1.946", "Ga 1.946", "Ga 1.954"], "atoms_near_the_dopant_ang": ["Se 0.000 0.000 0.000", "Ga 0.000 2.177 0.797", "Ga -1.885 -1.088 0.797", "Ga 1.885 -1.088 0.797", "Ga 0.000 0.000 -2.335", "N 0.000 1.887 -2.636", "N -1.634 -0.944 -2.636", "N 1.634 -0.943 -2.636", "Ga 0.000 0.000 3.246", "N -1.622 2.822 0.027", "N 3.255 -0.006 0.027", "N 1.622 2.822 0.027", "N -1.633 -2.816 0.027", "N -3.255 -0.006 0.027", "N 1.633 -2.816 0.027", "N 0.000 1.881 2.690", "N -1.629 -0.941 2.690", "N 1.629 -0.941 2.690", "Ga 3.176 1.834 0.674", "Ga 0.000 -3.668 0.674", "Ga -3.176 1.834 0.674", "Ga -1.589 2.770 -1.933", "Ga 3.193 -0.009 -1.933", "Ga 1.589 2.769 -1.933", "Ga -1.604 -2.761 -1.933", "Ga -3.193 -0.009 -1.933", "Ga 1.604 -2.761 -1.933"]}, "lattice_strain": {"method": "r²SCAN in VASP 6.6.1 (our patched build): the doped cell's stress, less the undoped cell's and corrected for the plane waves' cutoff and the forces left on its atoms, over the host's stiffness. This is the strain that would free the cell, to first order, averaged over the dopant's orientations. It includes the free carriers' own effect. The bands below are at the undoped lattice, and the gap's further change is the undoped host's under this strain, in r²SCAN.", "known_error": "Against measured lattices, for 17 dopants in Si, Ge, diamond, GaAs, GaSb and two oxides, the median error in the strain over the dopants' density was 0.25 Å³, or 9%, with every sign right, which passed our check. In those oxides, Nb's in SrTiO₃ was 1% too large, and Sn's in In₂O₃ 37% too small. It has no layered host.", "mean_linear_strain_percent": 0.648, "by_axis_percent": {"across c": 0.594, "along c": 0.755}, "linear_strain_over_the_dopants'_density_ang3": 7.08, "gap's_further_change_eV": -0.14}, "bands": {"method": "Each method is a self-consistent run in VASP 6.6.1 (our patched build) on the structure above, with a Gaussian smearing of 0.08 eV and no spin–orbit coupling. Our own script unfolds its orbitals by projecting them on the host's Bloch states. A doped cell's band edge is where most of the weight of the host's edge state has gone, so the dopant's own states may lie in the gap beyond it. Where the dopant splits degenerate states, an edge or valley is the mean of those that fold onto one k-point of the cell. Changes are from the same cell with no dopant, and an edge's own shift is against the mean potential at the cores of the host's atoms beyond the dopant's neighbours. A share on an atom is that of the weight within all the atoms' spheres. Carriers count as free where over half of their orbital (or 35%, if that gives a whole number of them) lies on the host's few states nearest the edge, or nearly all on its nearest dozen, and the edge itself holds some. Two filled orbitals that share one such state evenly count as one. The plane waves reach 430 eV, with the PAW files Ga_d_GW, N_GW and Se_GW. The undoped host's Fermi surface for that many carriers comes from fine k-meshes of its primitive cell, in the same method, at 0 K, and gives the rigid bands' values. The unfolded band's shift and slope at one pair of k-points then give the values with the dopant, and those with the same carriers in a uniform background in its place. Those points lie away from the array's Bragg planes, on HSE06's surface for the nearest of 0.5, 1, 2 or 3 carriers in the cell. An ordered array also slows an orbital just by mixing in the host's states that it folds nearby, as a random alloy wouldn't. So the slope is divided by that which the same mixture of up to 14 of the nearest would have in the rigid bands. The Fermi level and the edges keep the array's repulsion between those states, except among nearly level ones, whose mean is taken. The optical mass is ne²/ε₀ωp², with ωp unscreened, so a measured plasma edge lies lower by about √ε∞. It has no enhancement by phonons. None of these functionals has the carriers' dynamical screening, which narrows a real doped crystal's gap, and only the hybrid has part of their exchange. The absorption edge is the lowest vertical transition that the carriers don't block, whether or not it's allowed, with no excitons or band tails. The band that holds no carriers is taken to shift as its edge does. The array folds host states near the conduction edge onto each other, and the dopant's self-consistent potential mixes them. The scattering potential is the root-mean-square matrix element between those that first become nearly level, about 1.21 eV from the edge and 0.61 Å⁻¹ apart, times the cell's volume. Where a second band is nearly level at the same wavevector, the mean includes the element with it too, which may be zero by symmetry. In the Born approximation the rate of scattering between them goes as its square. It isn't a mobility, and says nothing of scattering between other states. It's left out where the dopant mixes them strongly with further levels.", "known_error": "The masses missed our check against measured plasma energies: for 10 pairs of host and dopant, HSE06's median error was 32%, and the meta-GGAs' 19 to 34%. In HSE06, Mo in In₂O₃ got no mass, and counts as a miss. P in Ge was within 1%, Sn in In₂O₃ about 10% too light, C in GaAs 45% too heavy, and Nb in SrTiO₃ 65% too light. Two labs' masses for Al in ZnO themselves differ by a factor of 1.8. The rise of the absorption edge, or of the Fermi level over the valence edge, missed our check: for 10 donors in oxides and GaN, HSE06's was always above the measured one, by a median of 0.24 eV, or 82%, and the meta-GGAs' by 0.23 to 0.29 eV. It had the right order in 39 of the 41 pairs of one lab's samples that differ by over 0.05 eV. The gap's narrowing by carriers missed our check: for Si in β-Ga₂O₃ and Zn in GaAs, HSE06 gave only about 12% of that inferred from measurements, and the meta-GGAs about 5%. In our tests on F in ZnO and Al in Si, a cutoff of 620 eV with finer grids moved the meta-GGAs' change of gap, Fermi level and mass by at most 1%. For Al in 54 atoms of Si, a finer k-mesh moved HSE06's by 3%, 1% and under 1%. The array's shape matters. For 147 dopants in two shapes of cell, scaled to one concentration, r²SCAN's change of gap differed by a median of 0.012 eV (28% of it), and for one in ten by over 0.04 eV, or more than its own size. Between two shapes of cell, for 120 donors and acceptors in r²SCAN, the dopant's effect on the Fermi level differed by a median of 0.006 eV (2% of its depth), and for one in ten by over 0.04 eV (9%). Its effect on the mass differed by under 4% of the mass for nine in ten.", "HSE06, a screened hybrid": {"k_mesh": "2×2×2, shifted off Γ", "spin": "It was run without spin.", "outcome": "Each dopant gives 1 free electron to the host's conduction band, or 9.2×10²⁰ cm⁻³.", "undoped_gap_eV": 3.197, "gap_change_eV": -0.094, "conduction_edge": {"shift_eV": -0.105, "weight_kept_percent": 97, "on_the_dopant_percent": 0.7}, "valence_edge": {"shift_eV": -0.011, "weight_kept_percent": 98, "on_the_dopant_percent": 2.5}, "free_electrons": {"with_the_dopant": {"fermi_level_above_the_conduction_edge_eV": 1.165, "fermi_level_above_the_valence_edge_eV": 4.267, "absorption_edge's_rise_eV": 1.232, "optical_mass_in_electron_masses": 0.404, "unscreened_plasma_energy_eV": 1.77}, "undoped_in_a_uniform_background": {"gap_change_eV": -0.102, "fermi_level_above_the_conduction_edge_eV": 1.187, "absorption_edge's_rise_eV": 1.246, "optical_mass_in_electron_masses": 0.398, "unscreened_plasma_energy_eV": 1.78}, "undoped_with_rigid_bands": {"fermi_level_above_the_conduction_edge_eV": 1.159, "absorption_edge's_rise_eV": 1.32, "optical_mass_in_electron_masses": 0.406, "optical_mass_by_axis": {"across c": 0.423, "along c": 0.375}, "unscreened_plasma_energy_eV": 1.76, "states_at_the_fermi_level_per_eV_cm3": 1.6e+21}}, "band_at_the_fermi_surface": {"slope_over_the_undoped_band's": 1.01, "with_only_the_seven_nearest_put_down_to_the_array": 1.0, "with_the_array's_own_slowing": 0.98, "weight_kept_percent": 94, "on_the_dopant_percent": 0.6, "mostly_in_its_shell": "s", "on_the_replaced_atom_when_undoped_percent": 1.4}, "scattering_potential_for_electrons_eV_ang3": 64.0}, "r²SCAN, a meta-GGA": {"k_mesh": "3×3×3, through Γ", "spin": "It was run without spin.", "outcome": "Each dopant gives 1 free electron to the host's conduction band, or 9.2×10²⁰ cm⁻³.", "undoped_gap_eV": 2.326, "gap_change_eV": -0.004, "conduction_edge": {"shift_eV": -0.017, "weight_kept_percent": 97, "on_the_dopant_percent": 0.6}, "valence_edge": {"shift_eV": -0.013, "weight_kept_percent": 98, "on_the_dopant_percent": 2.1}, "free_electrons": {"with_the_dopant": {"fermi_level_above_the_conduction_edge_eV": 1.156, "fermi_level_above_the_valence_edge_eV": 3.478, "absorption_edge's_rise_eV": 1.305, "optical_mass_in_electron_masses": 0.424, "unscreened_plasma_energy_eV": 1.72}, "undoped_in_a_uniform_background": {"gap_change_eV": -0.017, "fermi_level_above_the_conduction_edge_eV": 1.177, "absorption_edge's_rise_eV": 1.313, "optical_mass_in_electron_masses": 0.419, "unscreened_plasma_energy_eV": 1.74}, "undoped_with_rigid_bands": {"fermi_level_above_the_conduction_edge_eV": 1.173, "absorption_edge's_rise_eV": 1.326, "optical_mass_in_electron_masses": 0.42, "optical_mass_by_axis": {"across c": 0.437, "along c": 0.388}, "unscreened_plasma_energy_eV": 1.73, "states_at_the_fermi_level_per_eV_cm3": 1.7e+21}, "rigid_bands'_change_with_spin_orbit_coupling": {"fermi_level's_depth_eV": 0.0, "optical_mass_percent": 0}}, "band_at_the_fermi_surface": {"slope_over_the_undoped_band's": 0.99, "with_only_the_seven_nearest_put_down_to_the_array": 0.99, "with_the_array's_own_slowing": 0.97, "weight_kept_percent": 95, "on_the_dopant_percent": 0.6, "mostly_in_its_shell": "p", "on_the_replaced_atom_when_undoped_percent": 1.4}, "scattering_potential_for_electrons_eV_ang3": 50.0}, "TASK, a meta-GGA made for band gaps": {"k_mesh": "3×3×3, through Γ", "spin": "It was run without spin.", "outcome": "Each dopant gives 1 free electron to the host's conduction band, or 9.2×10²⁰ cm⁻³.", "undoped_gap_eV": 2.979, "gap_change_eV": -0.022, "conduction_edge": {"shift_eV": -0.038, "weight_kept_percent": 97, "on_the_dopant_percent": 0.6}, "valence_edge": {"shift_eV": -0.016, "weight_kept_percent": 98, "on_the_dopant_percent": 2.0}, "free_electrons": {"with_the_dopant": {"fermi_level_above_the_conduction_edge_eV": 1.138, "fermi_level_above_the_valence_edge_eV": 4.095, "absorption_edge's_rise_eV": 1.272, "optical_mass_in_electron_masses": 0.411, "unscreened_plasma_energy_eV": 1.75}, "undoped_in_a_uniform_background": {"gap_change_eV": -0.034, "fermi_level_above_the_conduction_edge_eV": 1.161, "absorption_edge's_rise_eV": 1.284, "optical_mass_in_electron_masses": 0.405, "unscreened_plasma_energy_eV": 1.77}, "undoped_with_rigid_bands": {"fermi_level_above_the_conduction_edge_eV": 1.155, "absorption_edge's_rise_eV": 1.311, "optical_mass_in_electron_masses": 0.406, "optical_mass_by_axis": {"across c": 0.425, "along c": 0.373}, "unscreened_plasma_energy_eV": 1.76, "states_at_the_fermi_level_per_eV_cm3": 1.6e+21}}, "band_at_the_fermi_surface": {"slope_over_the_undoped_band's": 0.99, "with_only_the_seven_nearest_put_down_to_the_array": 0.99, "with_the_array's_own_slowing": 0.97, "weight_kept_percent": 94, "on_the_dopant_percent": 0.6, "mostly_in_its_shell": "s", "on_the_replaced_atom_when_undoped_percent": 1.3}, "scattering_potential_for_electrons_eV_ang3": 65.0}, "LAK, a meta-GGA made for gaps and bonding": {"k_mesh": "3×3×3, through Γ", "spin": "It was run without spin.", "outcome": "Each dopant gives 1 free electron to the host's conduction band, or 9.2×10²⁰ cm⁻³.", "undoped_gap_eV": 2.7, "gap_change_eV": -0.003, "conduction_edge": {"shift_eV": -0.017, "weight_kept_percent": 97, "on_the_dopant_percent": 0.6}, "valence_edge": {"shift_eV": -0.014, "weight_kept_percent": 98, "on_the_dopant_percent": 1.9}, "free_electrons": {"with_the_dopant": {"fermi_level_above_the_conduction_edge_eV": 1.116, "fermi_level_above_the_valence_edge_eV": 3.813, "absorption_edge's_rise_eV": 1.265, "optical_mass_in_electron_masses": 0.424, "unscreened_plasma_energy_eV": 1.72}, "undoped_in_a_uniform_background": {"gap_change_eV": -0.016, "fermi_level_above_the_conduction_edge_eV": 1.137, "absorption_edge's_rise_eV": 1.273, "optical_mass_in_electron_masses": 0.419, "unscreened_plasma_energy_eV": 1.74}, "undoped_with_rigid_bands": {"fermi_level_above_the_conduction_edge_eV": 1.134, "absorption_edge's_rise_eV": 1.285, "optical_mass_in_electron_masses": 0.419, "optical_mass_by_axis": {"across c": 0.436, "along c": 0.389}, "unscreened_plasma_energy_eV": 1.74, "states_at_the_fermi_level_per_eV_cm3": 1.7e+21}}, "band_at_the_fermi_surface": {"slope_over_the_undoped_band's": 0.99, "with_only_the_seven_nearest_put_down_to_the_array": 0.98, "with_the_array's_own_slowing": 0.97, "weight_kept_percent": 95, "on_the_dopant_percent": 0.6, "mostly_in_its_shell": "s", "on_the_replaced_atom_when_undoped_percent": 1.3}, "scattering_potential_for_electrons_eV_ang3": 54.0}, "agreement": "The methods agree on the number of free carriers. At the undoped lattice the gap narrows in HSE06 and TASK, and changes by no more than 0.01 eV in r²SCAN and LAK. Against the rigid bands', the optical mass changes by no more than 8% in HSE06, r²SCAN, TASK and LAK."}, "run_times": ["PBEsol relaxation of a doped cell in VASP, 6 runs (72 atoms): 153 to 359 s each on 8 vCPUs (AMD EPYC, Intel Xeon).", "r²SCAN relaxation of a doped cell in VASP, 4 runs (72 to 96 atoms): 1,170 to 3,067 s each on 32 vCPUs (AMD EPYC).", "r²SCAN bands of the doped cell in VASP (96 atoms): 1,007 s on 32 vCPUs (AMD EPYC).", "r²SCAN bands of the undoped cell in VASP (96 atoms): 757 s on 32 vCPUs (AMD EPYC).", "r²SCAN bands of the undoped cell with carriers in a uniform background in VASP (96 atoms): 861 s on 32 vCPUs (AMD EPYC).", "TASK bands of the doped cell in VASP (96 atoms): 1,137 s on 32 vCPUs (AMD EPYC).", "TASK bands of the undoped cell in VASP (96 atoms): 1,838 s on 32 vCPUs (AMD EPYC).", "TASK bands of the undoped cell with carriers in a uniform background in VASP (96 atoms): 839 s on 32 vCPUs (AMD EPYC).", "LAK bands of the doped cell in VASP (96 atoms): 612 s on 32 vCPUs (Intel Xeon).", "LAK bands of the undoped cell in VASP (96 atoms): 771 s on 32 vCPUs (AMD EPYC).", "LAK bands of the undoped cell with carriers in a uniform background in VASP (96 atoms): 876 s on 32 vCPUs (AMD EPYC).", "HSE06 bands of the doped cell in VASP (96 atoms): 11,492 s on 32 vCPUs (AMD EPYC).", "HSE06 bands of the undoped cell in VASP (96 atoms): 7,916 s on 32 vCPUs (AMD EPYC).", "HSE06 bands of the undoped cell with carriers in a uniform background in VASP (96 atoms): 8,756 s on 32 vCPUs (AMD EPYC).", "r²SCAN stress of the doped cell in VASP (96 atoms): 1,389 s on 32 vCPUs (AMD EPYC).", "r²SCAN stress of the undoped cell in VASP (96 atoms): 964 s on 32 vCPUs (AMD EPYC)."]}